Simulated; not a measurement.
{"formula": "BaMgGa", "space_group": "P4/nmm", "property": "relaxed structure and formation energy", "method": {"name": "r²SCAN", "program": "dft", "known_error": "On alloys and other crystals with few anions or none in our tests, it missed measured formation enthalpies by 0.05 eV per atom and volumes by 1.5% on average. Its competing phases and elements may have used any of our builds. Put on one zero, their energies agreed within 0.13 meV per atom in nine of ten, but about one magnetic run in fifty ended in another state."}, "notes": ["A learned potential took the relaxation's first steps, and DFT finished it. No distortion of lower symmetry was looked for, except any that an order of spins or orbitals brings, so the crystal may be unstable against one.", "The hull is built from a list of measured and predicted phases of these elements, in the same method. Most of those were relaxed by a learned potential and then loosely by DFT, which in a few left the potential's cell as it was.", "The states at the Fermi level are averaged over about 0.1 eV.", "The formation energy is relative to bcc Ba, hcp Mg and α-Ga.", "Our list of phases has no other structure of this formula, so none was compared."], "structure": {"origin_choice": 2, "cell": {"a": 4.783, "c": 8.03}, "sites": [["Ba", "2c", 0.25, 0.25, 0.3367], ["Mg", "2a", 0.75, 0.25, 0], ["Ga", "2c", 0.25, 0.25, 0.8018]], "relaxed_in": "r²SCAN", "before_relaxation": {"source": "a calculated one from the Open Quantum Materials Database", "space_group": "P4/nmm", "origin_choice": 2, "cell": {"a": 4.788, "c": 8.131}, "sites": [["Ba", "2c", 0.25, 0.25, 0.3359], ["Mg", "2a", 0.75, 0.25, 0], ["Ga", "2c", 0.25, 0.25, 0.7989]]}}, "values": {"formation_energy_eV_per_atom": -0.372, "energy_above_hull_meV_per_atom": 0, "cohesive_energy_eV_per_atom": 2.57, "band_gap_eV": 0.0, "states_at_fermi_level_per_eV_per_atom": 0.69, "unenhanced_sommerfeld_coefficient_mJ_per_K2_per_mol_of_atoms": 1.63, "density_g_per_cm3": 4.18, "volume_Å3_per_atom": 30.62, "magnetic_order": "none", "dimensions_of_bonding": 3, "is_polar": false, "nearest_neighbours_Å": {"Mg–Ga": 2.87, "Ba–Ga": 3.56}, "neighbours": {"Ba": "5 Ga (4 at 3.56 and 1 at 3.73 Å), 4 Mg at 3.61 Å and 4 Ba at 4.28 Å", "Mg": "4 Ga at 2.87 Å, 4 Mg at 3.38 Å and 4 Ba at 3.61 Å [distorted cuboctahedron]", "Ga": "4 Mg at 2.87 Å and 5 Ba (4 at 3.56 and 1 at 3.73 Å)"}, "lowest_mixture_of_other_formulas": [{"formula": "BaMg2Ga2", "space_group": "I4/mmm", "share_of_atoms": 0.469, "formation_energy_eV_per_atom": -0.389, "structure_is_from": "OQMD"}, {"formula": "Ba8Ga7", "space_group": "P2_13", "share_of_atoms": 0.312, "formation_energy_eV_per_atom": -0.468, "structure_is_from": "the Materials Project"}, {"formula": "BaMg2", "space_group": "P6_3/mmc", "share_of_atoms": 0.219, "formation_energy_eV_per_atom": -0.097, "structure_is_from": "the Materials Project"}], "energy_above_that_mixture_meV_per_atom": -22}, "notes_on_the_results": {"notes": ["The relaxed crystal is itself among the listed phases, one from OQMD.", "No lower state came from starting with parallel or opposed spins."]}, "run_times": {"relaxation_and_ground_state": ["The learned potential PET-MAD, first guess at the structure, which DFT may not use (6 atoms): 8 s on 4 vCPUs (AMD EPYC).", "r²SCAN single point, 10 runs: from 7 s (6 atoms, 192 k-points, light settings) to 21 s (12 atoms, 128 k-points, spin-polarised, light settings) on 4 vCPUs (AMD EPYC), summing to 2.2 min.", "r²SCAN single point (12 atoms, 96 k-points, spin-polarised, light settings): 12 s on 16 vCPUs (AMD EPYC).", "r²SCAN relaxation (6 atoms, 192 k-points, 5 steps): 14 s on 4 vCPUs (AMD EPYC).", "r²SCAN single point with band energies (6 atoms, 256 k-points, bands at 126 k-points): 12 s on 4 vCPUs (AMD EPYC).", "Together these used 14 vCPU-minutes."]}}